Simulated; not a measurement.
{"formula": "Rb3Sr(PO4)2", "space_group": "C2/m", "property": "effective masses", "method": {"name": "r²SCAN without spin–orbit coupling or phonons, as the bare bands' conductivity masses, averaged over each edge's carriers at 300 K", "program": "The DFT code and BoltzTraP2 26.3.1", "known_error": "We have no test on magnets or on bands as narrow as its holes', whose masses depend strongly on the functional, and whose real carriers often hop as small polarons."}, "notes": ["A carrier's mass is the harmonic mean over directions.", "The distance to the next band is the least at one k-point, among the states within 0.1 eV of the edge.", "A density-of-states mass is that of one band with both spins which would hold as many carriers.", "The moments are held in their order, which a real crystal may have lost at 300 K. Another order, even of nearly the same energy, can halve or double a heavy mass.", "Coordinates of k are in the reciprocal axes of the conventional cell.", "The remaining notes are on the crystal's structure and ground state.", "r²SCAN can choose the wrong magnetic order, or give one to a crystal that really has none."], "caution": "Some of these results are doubtful; see the notes after them.", "structure": {"cell": {"a": 10.368, "b": 5.932, "c": 7.745, "beta": 96.09}, "sites": [["Rb", "2a", 0, 0, 0], ["Rb", "4i", 0.3273, 0, 0.2993], ["Sr", "2c", 0, 0, 0.5], ["P", "4i", 0.3485, 0, 0.7537], ["O", "4i", 0.1996, 0, 0.7127], ["O", "4i", 0.3743, 0, 0.9553], ["O", "8j", 0.093, 0.2875, 0.3212]], "relaxed_in": "r²SCAN", "starting_structure": "a calculated one from the Alexandria database"}, "values": {"electron_mass_mₑ": 2.2, "electron_masses_by_direction_mₑ": {"at 5° from [101]": 0.87, "at 12° from [10−1]": 8.4, "along b": 10}, "electron_density_of_states_mass_mₑ": 2.1, "effective_density_of_conduction_states_at_300_K_per_cm3": 7.5e+19, "conduction_bottom_at": "zone-boundary point k = (1, 0, −0.5)", "distance_to_the_next_conduction_band_of_its_spin_eV": "over 5", "distance_to_the_conduction_bottom_of_the_other_spin_eV": "over 5", "hole_mass_mₑ": 7.4, "hole_masses_by_direction_mₑ": {"at 16° from [101]": 3.1, "along [10−1]": 21, "along b": 25}, "hole_density_of_states_mass_mₑ": 9.8, "effective_density_of_valence_states_at_300_K_per_cm3": 7.6e+20, "valence_top_at": "Γ", "distance_to_the_next_valence_band_of_its_spin_eV": 0.02, "distance_to_the_valence_top_of_the_other_spin_eV": 0.22}, "ground_state": {"method": "r²SCAN", "program": "dft", "energy_above_hull_meV_per_atom": 44, "magnetic_order": "ferromagnetic", "kind_of_order_is_decided_in_this_method": false}, "notes_on_the_results": {"notes": ["Electrons, whose edge lies at the zone-boundary point k = (1, 0, −0.5): 0.87 mₑ at 5° from [101], 8.44 at 12° from [10−1] and 10.2 along b, with a harmonic mean of 2.19. Their density-of-states mass, that of one band with both spins which would hold as many carriers as all their valleys do, is 2.08 mₑ. At the edge's own wavevector, the next band of its spin lies 7.13 eV higher. Among the states within 0.1 eV of the edge, that vertical distance falls to about 5.67 eV. The other spin's edge lies about 5.01 eV higher.", "HSE06 puts the valence top at zone-boundary point k = (0.5, 0.5, 0), so the holes' masses may differ from these.", "The gap of these bands, 0.56 eV, is well under HSE06's, 1.16, so their edges may be other states than the real ones, or have other shapes.", "The remaining notes are on the crystal's structure and ground state.", "The crystal's relaxation began in space group P-3m1 with 14 atoms in the primitive cell, and didn't keep that symmetry.", "The magnetic order is undecided, since the lowest states are too close to rank with confidence.", "The gap depends on the order: in r²SCAN and on the same k-points, another state, with opposed spins and no net moment, has a gap that is 0.12 eV wider.", "Where a spin is spread over several atoms, as here, the gap in r²SCAN was typically about half of HSE06's in our tests."]}, "run_times": {"this_property": ["r²SCAN single point with band energies, 6 runs (14 atoms, 180 k-points, spin-polarised): from 26 s (bands at 69 k-points) to 51 s (bands at 320 k-points) on 16 vCPUs (Intel Xeon), summing to 3.8 min.", "BoltzTraP2, band interpolation and Boltzmann transport (14 atoms, 11 bands, 588 irreducible k-points): 8 s on 4 vCPUs (AMD EPYC).", "Together these used 62 vCPU-minutes."]}}